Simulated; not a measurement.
{"formula": "K3USe4", "space_group": "P2/c", "property": "refractive index and optical absorption", "method": {"name": "r²SCAN+rVV10 by independent particles, moved to HSE06's gap, without excitons, local fields, phonons or spin–orbit coupling", "program": "dft", "known_error": "We have no test on magnets, and in our tests on 54 other crystals with direct gaps over 1.2 eV, it missed the refractive index measured below the gap by 3% on average."}, "notes": ["In a magnet one shift for all transitions is crude, and those within an ion's own shell, which colour many such crystals, are missing. With uranium, spin–orbit coupling could lower the edge by anything from almost nothing to about 1.2 eV, and no value from this spectrum is corrected for that. If p, d or f levels of uranium form a band edge, spin–orbit coupling mixes them, which can brighten a weak or forbidden transition, though not one that parity forbids. r²SCAN+rVV10 misplaces the f levels of uranium, so the transitions from or to them are unreliable.", "Spin–orbit coupling, which is left out, splits a partly filled f shell, and may change the gap and this spectrum markedly.", "The onsets share the error of HSE06's gap. We have no test on such magnets, and in our tests on four magnetic dioxides of actinides HSE06 missed the measured gap by 0.3 eV on average.", "The remaining notes are on the crystal's structure and ground state.", "A partly filled 5f shell has several states in r²SCAN, and a calculation can end in one that is up to 0.1 eV per atom above the lowest, with another gap and another ranking of the magnetic orders.", "The ground state's moments on uranium are the spins alone, without the orbital moments that spin–orbit coupling brings. The real moments on uranium, and their order, may be quite different, or they may vanish.", "r²SCAN puts the filled 5f levels of uranium too high and the empty ones too low, so the real gap may be much wider than r²SCAN's.", "With spin–orbit coupling a gap in r²SCAN+rVV10 is usually too narrow, so it needn't be nearer the real one than the gap without.", "r²SCAN+rVV10 can choose the wrong magnetic order, or give one to a crystal that really has none."], "caution": "The crystal's structure or ground state is in some doubt; see the notes after the results.", "values": {"refractive_index_at_long_wavelengths": 2.24, "electronic_permittivity": 5.01, "refractive_index_at_589_nm": 2.51, "refractive_index_at_589_nm_by_polarisation": {"at 5° from a": 2.35, "along b": 2.52, "nearly perpendicular to the ab plane": 2.64}, "birefringence_at_long_wavelengths": 0.159, "birefringence_at_589_nm": 0.293, "abbe_number": null, "onset_of_direct_absorption_at_1_per_μm_eV": 2.36, "onset_above_band_gap_eV": 0.17, "onset_of_direct_absorption_at_10_per_μm_eV": 2.6, "direct_absorption_at_589_nm_per_μm": 0, "efficiency_of_an_ideal_solar_cell_0.5_μm_thick_by_direct_absorption_percent": 14.4}, "structure": {"cell": {"a": 7.972, "b": 9.02, "c": 7.441, "beta": 109.64}, "sites": [["K", "2e", 0, 0.113, 0.25], ["K", "2e", 0, 0.6173, 0.25], ["K", "2f", 0.5, 0.8851, 0.25], ["U", "2f", 0.5, 0.3765, 0.25], ["Se", "4g", 0.2774, 0.1695, 0.0385], ["Se", "4g", 0.3028, 0.3984, 0.5001]], "relaxed_in": "r²SCAN+rVV10", "starting_structure": "a calculated one from the Alexandria database"}, "ground_state": {"method": "r²SCAN+rVV10", "program": "dft", "energy_above_hull_meV_per_atom": 0, "magnetic_order": "antiferromagnetic"}, "notes_on_the_results": {"notes": ["Every transition is moved up by 0.94 eV, which makes the least direct gap 2.20 eV, as in HSE06. That is also its band gap, to within 0.02 eV.", "The transition across r²SCAN+rVV10's least direct gap is forbidden or nearly so: its Kane energy 2|p|²/m is under 0.01 eV. The first transition at that point whose mean Kane energy is 1 eV or more lies 2.44 eV higher.", "The polarisations' onsets lie close together: their spread, from where one reaches 1 per μm to where all do, is 0.05 eV.", "Up to 9 eV, the mean ε₂, smoothed by 0.1 eV, has 6 peaks, of which the lowest in energy and the most prominent are 4.2 at 3.0 eV, 3.8 at 3.6 eV, 3.6 at 4.6 eV and 5.2 at 5.7 eV.", "The mean index rises by 0.5144 from 656 to 486 nm, for an Abbe number of 2.9, which doesn't count, since the crystal absorbs at or near those wavelengths.", "Sunlight (AM1.5G) offers 10.8 mA/cm² above the band gap of 2.19 eV, of which a film 500 nm thick on a mirror, with no reflection at its front, absorbs 8.3. With only the radiative loss of a perfect absorber with that gap, a film's efficiency would be 14.4%.", "The remaining notes are on the crystal's structure and ground state.", "The ground state's band edges weren't searched for again with spin–orbit coupling, so its gap with that may be too wide."]}, "run_times": {"this_property": ["HSE06 single point with band energies, 2 runs (32 atoms, 9 k-points, bands at 5 k-points, spin-polarised): 20 to 23 min each on 32 vCPUs (Intel Xeon).", "PBEsol+U single point, 2 runs (32 atoms, 3 k-points, spin-polarised): 43 to 77 s each on 4 vCPUs (Intel Xeon).", "PBEsol+U search for the lowest filling of the orbitals (32 atoms, 3 k-points, spin-polarised, light settings): 11 min on 4 vCPUs (Intel Xeon).", "r²SCAN+rVV10 single point with independent-particle optics, 2 runs (32 atoms, 45 k-points, spin-polarised): 2.6 min (1 k-point for the optics, 99 empty bands) and 75 min (222 empty bands, k·p interpolation between the k-points) on 16 vCPUs (Intel Xeon).", "Together these used 45 vCPU-hours."]}}